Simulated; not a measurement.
{"formula": "ZnSnF6", "space_group": "R-3", "property": "point defect", "of": {"defect": "Li on Zn's site"}, "method": {"name": "r²SCAN supercell at one k-point, searched from several starting structures in PBEsol, corrected for its size, and set against HSE06's band edges", "program": "VASP 6.6.1, with our DFT code for the band edges and the permittivity, and pydefect 0.10.1 for the correction", "known_error": "Twenty-four acceptors' levels were 0.26 eV from measured ones on average, and mostly too deep, and localised holes were up to 0.8 eV too deep; formation energies were 0.5 eV off for Schottky and Frenkel pairs, nearly all in halides, and a like calculation of neutral oxygen vacancies was 0.8 eV off."}, "notes": ["Charges from +1 to −1 were calculated, in a supercell of 64 atoms whose images lie 10.3 Å apart. There, at one mean-value k-point, away from Γ, VASP relaxed ten defect structures with PBEsol, and then, with r²SCAN, the best at each charge that the defect held. A relaxation stops, often at its first step in the second functional, once it is predicted to gain under 4 meV more in the first or 8 meV in the second, and that gain is counted. One that runs out of steps may have up to 50 meV left. The size correction (after Kumagai and Oba) uses a static permittivity of 5.7 to 6.4 by axis.", "The remaining notes are on the crystal's structure and ground state.", "The gap of a halide in r²SCAN is typically 25 to 35% too narrow, by our tests."], "caution": "Some of these results are doubtful; see the notes after them.", "values": {"host_band_gap_eV": 6.36, "stable_charges": [0, -1], "further_charges_may_be_stable": true, "transition_levels": [{"charges": "0/-1", "above_valence_band_eV": 1.99, "below_conduction_band_eV": 4.37, "kind": "hole localised at the defect"}], "formation_energy_with_fermi_level_at_valence_band_top_eV": {"+1": 2.27, "0": 1.3, "-1": 3.29}, "formation_energy_with_fermi_level_in_mid_gap_eV": 0.11, "growth_for_these_energies": {"favours_the_defect": "most", "chemical_potentials_from_elements_at_0_K_eV": {"Li": -5.81, "Zn": -6.22}, "in_equilibrium_with": ["F₂ gas at 1000 K and 1 bar", "solid SnF₄ from the Materials Project", "solid Li₂SnF₆ from the Materials Project"]}, "unpaired_electrons": {"0": 1, "-1": 0}, "capture_of_a_carrier": {"charge_before": 0, "captures": "electron", "zero_phonon_line_eV": 4.37, "relaxation_energy_eV": 2.12, "mean_phonon_energy_meV": 41, "huang_rhys_factor": 52.2, "classical_barrier_to_nonradiative_capture_eV": 0.6, "emission_peak_if_radiative_eV": 2.25, "emission_width_at_300_K_eV": 0.85}}, "structure": {"cell": {"a": 5.137, "c": 13.936}, "sites": [["Zn", "3a", 0, 0, 0], ["Sn", "3b", 0, 0, 0.5], ["F", "18f", 0.0037, 0.373, 0.2488]], "relaxed_in": "r²SCAN", "starting_structure": "a calculated one from the Materials Project"}, "ground_state": {"method": "r²SCAN", "program": "our DFT code", "energy_above_hull_meV_per_atom": 0, "magnetic_order": "none"}, "notes_on_the_results": {"notes": ["Aligned by the mean electrostatic potential, HSE06's valence-band top lies 1.34 eV below r²SCAN's, and its conduction-band bottom 0.41 eV above r²SCAN's, whose gap is 4.61 eV with the supercell's settings. These values leave out spin–orbit coupling, which hardly changes the ground state's gap. Unless it is said below, a deep level stays put while those edges move, so its depth changes by that edge's shift.", "At the level (0/−1) the hole is localised on a single F (one with 1 Li and 1 Sn neighbours). Its energy is taken from the orbital that it empties, in the distorted cell with that orbital filled, since r²SCAN would spread it out, and moves with the valence-band top from r²SCAN to HSE06. It isn't known whether the defect can turn positive, since no starting structure put a second hole into the first one's distortion.", "At a charge of −1, it has 6 F at 2.00 to 2.03 Å, where Zn had 6 F at 2.02 Å. At a charge of 0 the defect has the localised hole. 94% of its orbital is on one F. The F's bond to Sn, of 1.94 Å, lengthens by 0.34 Å, and its bond to Li, of 2.00 Å, lengthens by 0.26 Å.", "At a charge of 0 the defect can capture an electron from the conduction-band bottom, which frees 4.37 eV. The atoms then move, by 4.3 amu^½ Å in mass-weighted distance, and give 2.12 eV to phonons, so the emission peaks at 2.25 eV. Of that relaxation, 0.56 eV is the correction for the cell's size, mostly for the ions' polarisation beyond it. The motion and its forces are only those within the cell. By the forces that set off that motion, the phonons' mean energy is 41 meV, and so the Huang–Rhys factor is 52. That makes the band 0.69 eV wide at half its height in the cold, and 0.85 eV at 300 K. The two states' parabolas cross 0.60 eV up, which is the classical barrier to capture without light. Any error in HSE06's gap passes into these energies. Stiff modes rule the phonons' mean energy, so the Huang–Rhys factor is a lower bound. The electron is taken from its band's edge, though by this method it first traps itself in this crystal, by 0.34 eV, which would lower the zero-phonon line by as much. In our tests in GaN, this method's emission peaks were 0.15 to 0.9 eV too low.", "By this method a hole also traps itself in the perfect crystal, by 1.14 eV, so no more than the rest of its depth binds it to the defect.", "F₂ is taken as no richer than at 1000 K and 1 bar, and all else is at 0 K. With the Fermi level less than 3.07 eV below the conduction-band bottom its energy is below zero, so it would form until it had pushed the Fermi level back.", "Only the nearest neighbours are listed, so longer bonds may be left out. HSE06 often makes so wide a gap too narrow, by a few tenths of an eV or, in the widest, by over 2 eV, so levels may lie further from one edge or both than is given, and one just inside the true gap may be missed. The edges' error also passes into the formation energies of charged states, and of those with a shallow or localised carrier."]}, "run_times": {"this_property": ["Our DFT code, r²SCAN single point (8 atoms, 98 k-points): 6 s on 4 vCPUs (AMD EPYC).", "Our DFT code, HSE06 single point (8 atoms, 4×4×4 k-mesh): 11 s on 16 vCPUs (AMD EPYC).", "Our DFT code, r²SCAN single point with band energies (8 atoms, 6×6×6 k-mesh, bands at 4 k-points): 7 s on 4 vCPUs (AMD EPYC).", "Our DFT code, r²SCAN DFPT Γ-point phonons, permittivity and Born charges with their ground state (8 atoms, 98 k-points, further k-points of its own for the field's response): 11 s on 16 vCPUs (AMD EPYC).", "pydefect, finite-size charge corrections, 15 runs: 2 to 3 s each on 4 vCPUs (Intel Xeon), summing to 32 s.", "Its runs, timed or not, include those on the perfect crystal, and any on an element, but not those behind its hull of competing phases."]}}